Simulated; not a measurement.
{"formula": "Ca3Ti8S16", "space_group": "C2/m", "property": "band gap", "method": {"name": "HSE06, without phonons or spin–orbit coupling", "program": "dft", "known_error": "In our tests on 44 magnetic insulators of 3d metals, HSE06 missed the measured gap, mostly an edge of absorption, by 0.7 eV on average, and was usually too wide."}, "notes": ["Whether the gap is direct is left open, since the calculated cell is nearly 4 copies of a smaller one, whose bands it folds together.", "HSE06 can hold up moments and open a false gap in a compound that is really a metal, as many with one d electron or a mixed valence are.", "The remaining notes are on the crystal's structure and ground state.", "Without a U, r²SCAN can turn an insulating sulfide or selenide with moments into a metal, as r²SCAN did GaV₄S₈ in our tests, though most such metals had no gap in HSE06 either.", "r²SCAN can give a metal moments that are too large, or that the real one lacks, and can choose the wrong order."], "caution": "The crystal's structure or ground state is in some doubt; see the notes after the results.", "values": {"band_gap_eV": 0.68, "gap_type": null, "least_direct_gap_eV": null, "sizes_of_the_largest_moments_within_atomic_spheres_μB": {"Ti": 0.72}}, "structure": {"cell": {"a": 12.051, "b": 7.063, "c": 13.411, "beta": 91.61}, "sites": [["Ca", "2a", 0, 0, 0], ["Ca", "4f", 0.25, 0.25, 0.5], ["Ti", "4i", 0.0054, 0, 0.7439], ["Ti", "4i", 0.492, 0, 0.2497], ["Ti", "8j", 0.2434, 0.2536, 0.7557], ["S", "4i", 0.1714, 0, 0.356], ["S", "4i", 0.1697, 0, 0.8578], ["S", "4i", 0.3296, 0, 0.6468], ["S", "4i", 0.3287, 0, 0.1416], ["S", "8j", 0.0813, 0.2516, 0.6406], ["S", "8j", 0.0778, 0.2494, 0.1503]], "relaxed_in": "r²SCAN", "starting_structure": "a calculated one from the Materials Project"}, "ground_state": {"method": "r²SCAN", "program": "dft", "energy_above_hull_meV_per_atom": 40, "band_gap_eV": 0.0, "magnetic_order": "ferromagnetic", "kind_of_order_is_decided_in_this_method": false}, "notes_on_the_results": {"notes": ["The structure was relaxed as a metal's, since r²SCAN leaves it no gap.", "The remaining notes are on the crystal's structure and ground state.", "The magnetic order is undecided, since the lowest states are too close to rank with confidence."]}, "run_times": {"this_property": ["HSE06 single point with band energies, 3 runs (27 atoms, 30 k-points, spin-polarised): from 2.0 min (bands at 10 k-points) to 2.4 min (bands at 7 k-points) on 32 vCPUs (AMD EPYC), summing to 6.6 min.", "PBEsol+U single point, 2 runs (27 atoms, 9 k-points, spin-polarised): 16 to 23 s each on 4 vCPUs (AMD EPYC).", "PBEsol+U search for the lowest filling of the orbitals (27 atoms, 9 k-points, spin-polarised, light settings): 13 min on 4 vCPUs (AMD EPYC).", "Together these used 4.4 vCPU-hours."]}}